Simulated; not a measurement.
{"formula": "LaY2As3", "space_group": "Immm", "property": "plasma frequency and Fermi velocity", "method": {"name": "r²SCAN+rVV10", "program": "The DFT code and BoltzTraP2 26.3.1", "known_error": "In our tests on 28 metals, its plasma frequencies missed the measured ones by 13% in the median and were mostly too high, most of all in the magnets Fe and FeSn, at 1.7 and 2.6 times the measured."}, "notes": ["BoltzTraP2 interpolated the bands from 578 irreducible k-points. The sums over the Fermi surface are at 300 K, without spin–orbit coupling. The plasma frequency is Drude's, unscreened. All electrons are taken to have one mean free path λ, which isn't calculated. Correlations that make electrons heavier are left out."], "caution": "Some of these results are doubtful; see the notes after them.", "structure": {"cell": {"a": 4.189, "b": 5.95, "c": 12.579}, "sites": [["La", "2a", 0, 0, 0], ["Y", "4i", 0, 0, 0.3342], ["As", "2d", 0.5, 0, 0.5], ["As", "4j", 0.5, 0, 0.174]], "relaxed_in": "r²SCAN+rVV10", "starting_structure": "a calculated one from the Alexandria database"}, "values": {"plasma_frequency_eV": 1.27, "rms_fermi_velocity_1e5_m_per_s": 4.84, "resistivity_times_mean_free_path_1e-16_ohm_m2": 153, "lowest_plasma_frequency_eV": 1.25, "highest_plasma_frequency_eV": 1.28, "resistivity_times_mean_free_path_along_best_axis_1e-16_ohm_m2": 152, "resistivity_times_mean_free_path_along_worst_axis_1e-16_ohm_m2": 156}, "ground_state": {"method": "r²SCAN+rVV10", "program": "dft", "energy_above_hull_meV_per_atom": 24, "magnetic_order": "none"}, "notes_on_the_results": {"notes": ["The plasma frequency is 1.28 eV along a, 1.27 along c and 1.25 along b, with a root mean square of 1.27. On their own k-mesh, these sums have 0.069 states per eV and atom at the Fermi level.", "The resistivity times λ is 152 × 10⁻¹⁶ Ω m² along a, 153 along c and 156 along b, with a harmonic mean of 153.", "In this method it has few carriers, whose number rests on a slight overlap of the bands, so these figures are only rough.", "The remaining notes are on the crystal's structure and ground state.", "Another structure of this formula, one from OQMD in space group P-3m1, lies 11 meV per atom below the crystal."]}, "run_times": {"this_property": ["r²SCAN+rVV10 single point with band energies (6 atoms, 320 k-points, bands at 93 k-points): 16 s on 4 vCPUs (AMD EPYC).", "r²SCAN+rVV10 single point with band energies, 4 runs (6 atoms, 320 k-points): from 9 s (bands at 320 k-points) to 18 s (bands at 578 k-points) on 16 vCPUs (AMD EPYC), summing to 50 s.", "BoltzTraP2, band interpolation and Boltzmann transport, 3 runs (6 atoms, 5 bands): from 5 s (221 irreducible k-points) to 9 s (578 irreducible k-points) on 4 vCPUs (Intel Xeon), summing to 23 s.", "Together these used 16 vCPU-minutes."]}}